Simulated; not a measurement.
{"formula": "CoSeO3·2H2O", "space_group": "P2_1/c", "property": "orbital make-up of the electronic states", "method": {"name": "r²SCAN+U (U = 2.3 eV on Co), with Löwdin's projections of the states", "program": "our DFT code", "known_error": "In our tests on eleven compounds of Cr to Ni, VASP's U, which acts on other orbitals than our DFT code's, gave the d states 1 to 9 points more of the valence edge, in one made the lowest empty state another band's, and moved the d states' centre up by up to 0.4 eV and the anion's p down by up to 0.6 in the five where those were compared, while another choice of orbitals often changes a share by 10 to 60% of itself."}, "notes": ["Our DFT code projects the states on free atoms' orbitals, made orthogonal by Löwdin's method, and our own script averages over energy, so counts and shares are approximate.", "A shell's centre is the mean energy of the middle 80% of its filled states, over all its element's atoms, and its marks are the means around their 10% and 90% points. Its count includes its share of the bonds, so a formally empty shell has one too.", "What a shell has below the lowest energy that is counted, as in the 2s bands of N, O and F, is left out, so its count can be short.", "Energies are from the valence-band top, and states are counted down to −12 eV. A shell may have gaps between its marks, so its centre is a mean and needn't be a level. Weight in a distant band can pull a mark far out, and the centre too.", "The U lowers the filled states of the shell that it acts on and raises the empty ones, so these figures depend on its size.", "The shares of the highest filled and the lowest empty state are means over any states that are degenerate with them. Those within 0.3 eV can differ, since a flatter band nearby can outweigh that state.", "The rest of the states lies in shells that aren't named, such as most elements' outer s, or in no orbital, as between the atoms. Most metals' empty p shells aren't projected on, so their neighbours' counts and shares take in part of that weight.", "These states are calculated without spin–orbit coupling, which would split Se 4p.", "The remaining notes are on the crystal's structure and ground state.", "In our tests on oxides, the gap in r²SCAN with a U missed measured ones by 0.5 eV on average, and was about as often too wide as too narrow.", "r²SCAN+U can choose the wrong magnetic order, or give one to a crystal that really has none."], "caution": "The crystal's structure or ground state is in some doubt; see the notes after the results.", "structure": {"cell": {"a": 6.511, "b": 8.72, "c": 9.29, "beta": 125.73}, "sites": [["Co", "4e", 0.1729, 0.1357, 0.0219], ["H", "4e", 0.0917, 0.1285, 0.6476], ["H", "4e", 0.3081, 0.0692, 0.629], ["H", "4e", 0.3057, 0.5173, 0.8009], ["H", "4e", 0.4344, 0.1462, 0.3775], ["Se", "4e", 0.2296, 0.656, 0.3372], ["O", "4e", 0.0841, 0.6694, 0.7649], ["O", "4e", 0.1412, 0.5963, 0.4706], ["O", "4e", 0.1662, 0.1396, 0.582], ["O", "4e", 0.4098, 0.0618, 0.2967], ["O", "4e", 0.4654, 0.2046, 0.0041]], "relaxed_in": "r²SCAN+U (U = 2.3 eV on Co)", "starting_structure": "a measured one from the Crystallography Open Database"}, "values": {"filled_shells": {"Co 3d": {"electrons_per_atom": 7.2, "centre_eV": -2.27, "lower_mark_eV": -5.1, "upper_mark_eV": -0.2}, "H 1s": {"electrons_per_atom": 0.4, "centre_eV": -7.75, "lower_mark_eV": -8.5, "upper_mark_eV": -4.2}, "Se 4p": {"electrons_per_atom": 2.1, "centre_eV": -5.06, "lower_mark_eV": -6.8, "upper_mark_eV": -1.3}, "O 2p": {"electrons_per_atom": 5.0, "centre_eV": -3.79, "lower_mark_eV": -7.8, "upper_mark_eV": -1.0}}, "shares_within_0.3_eV_of_the_valence_band_top_percent": {"Co 3d": 64, "O 2p": 31, "Se 4p": 2, "the rest": 2}, "shares_within_0.3_eV_of_the_conduction_band_bottom_percent": {"Co 3d": 94, "O 2p": 3, "Se 4p": 1, "the rest": 2}, "shares_of_the_highest_filled_state_percent": {"Co 3d": 60, "O 2p": 36, "Se 4p": 2, "the rest": 2}, "shares_of_the_lowest_empty_state_percent": {"Co 3d": 93, "O 2p": 4, "Se 4p": 1, "the rest": 2}}, "ground_state": {"method": "r²SCAN+U", "program": "our DFT code", "energy_above_hull_meV_per_atom": 0, "magnetic_order": "antiferromagnetic"}, "notes_on_the_results": {"notes": ["The remaining notes are on the crystal's structure and ground state.", "The electrons with a U may settle in several states, and this is the lowest that a search found in this cell."]}, "run_times": {"this_property": ["Our DFT code, r²SCAN+U single point with density of states (88 atoms, 3×3×3 k-mesh, 252-point k-mesh for the density of states, spin-polarised): 6.1 min on 16 vCPUs (AMD EPYC)."]}}